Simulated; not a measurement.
{"formula": "HfTiZn2", "space_group": "P4/mmm", "property": "Bader charges", "method": {"name": "r²SCAN, with Bader's analysis of the density", "program": "our DFT code", "known_error": "In our tests on over 100 crystals, our DFT code's and VASP's mean charges of an element differed by 0.01 e in the median, and by about 0.3 e at most, in perchlorates, where our DFT code's match a calculation with all the electrons."}, "notes": ["A Bader charge is not an oxidation state: in a salt it's usually smaller, and in an alloy it also counts how the atoms share the space.", "Our own script averages the atoms' charges, and gives any maximum of the density on a bond between two like atoms of a non-metal or metalloid to those atoms.", "Electrons between the atoms, as in an electride, count as an atom's unless the density has a maximum there.", "The values leave out spin–orbit coupling."], "values": {"mean_charges_e": {"Hf": 1.04, "Ti": 1.09, "Zn": -1.06}, "mean_basin_volumes_Å3": {"Hf": 16.6, "Ti": 12.1, "Zn": 18.5}}, "structure": {"cell": {"a": 3.202, "c": 6.401}, "sites": [["Hf", "1a", 0, 0, 0], ["Ti", "1b", 0, 0, 0.5], ["Zn", "2h", 0.5, 0.5, 0.2687]], "relaxed_in": "r²SCAN", "starting_structure": "a calculated one from the Alexandria database"}, "ground_state": {"method": "r²SCAN", "program": "our DFT code", "energy_above_hull_meV_per_atom": 24, "magnetic_order": "none"}, "run_times": {"this_property": ["Our DFT code, r²SCAN single point with Bader charges (4 atoms, 3,150 k-points): 20 s on 4 vCPUs (AMD EPYC)."]}}